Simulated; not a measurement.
{"formula": "ErPt3", "space_group": "Pm-3m", "property": "relaxed structure and ground state", "method": {"name": "r²SCAN", "program": "our DFT code", "spin_orbit_shift_from": {"band gap": "r²SCAN+SOC in VASP"}, "in_general": "The crystal is relaxed with density functional theory in our DFT code, a plane-wave PAW code, using r²SCAN, a meta-GGA functional, with spin. DFT starts from a learned potential's guess (PET-MAD or PET-OMat) where that lies near the starting structure, and from the starting structure too where the guess goes far. A few collinear magnetic orders are tried wherever a moment survives, and the relaxation keeps the starting symmetry unless such an order lowers it. All this is at 0 K, for perfectly ordered crystals, without zero-point energy, spin–orbit coupling, a Hubbard U or long-range dispersion forces.", "caveats": ["Holding 4f in the core leaves false steps in formation energy. Beyond La's own error against measurement, our sesquioxides in plain r²SCAN are bound too weakly by 0.4 eV for each Pr, 0.25 for Nd and 0.1 for Sm, and too strongly by up to 0.1 for Tb to Er and 0.2 for Tm.", "The steps are smaller in alloys. The energy above competing phases mostly cancels these steps. A frozen 4f shell overstates the lanthanides' contraction. In our r²SCAN tests against measured cells, insulators' volumes were typically 2% too large with Pr or Nd and 1 to 2% too small with Dy to Tm, against 0.5% too large with Y, La or Lu.", "Our PAW files hold the 4f electrons of Er in the core, as those of a trivalent ion, so its 4f moments and levels are left out unless a method treats that shell by name."]}, "notes": ["Er is calculated as trivalent, with its 4f electrons held in the core, so their moment and levels are left out. Its PAW file is pslibrary's, regenerated by Quantum ESPRESSO 7.5's atomic code with an added f projector that was set by agreement with VASP.", "Holding 4f in the core leaves false steps in formation energy. Beyond La's own error against measurement, our sesquioxides in plain r²SCAN are bound too weakly by 0.4 eV for each Pr, 0.25 for Nd and 0.1 for Sm, and too strongly by up to 0.1 for Tb to Er and 0.2 for Tm. Gd's and Lu's, with 4f in the valence, are 0.15 and 0.2 too weak on that scale. The steps are smaller in alloys. The energy above competing phases mostly cancels these steps. A frozen 4f shell overstates the lanthanides' contraction. In our r²SCAN tests against measured cells, insulators' volumes were typically 2% too large with Pr or Nd and 1 to 2% too small with Dy to Tm, against 0.5% too large with Y, La or Lu."], "values": {"volume_Å3_per_atom": 16.81, "density_g_per_cm3": 18.58, "band_gap_eV": 0.0, "band_gap_with_spin_orbit_eV": 0.0, "magnetic_order_without_4f_moments": "none"}, "structure": {"cell": {"a": 4.066}, "sites": [["Er", "1a", 0, 0, 0], ["Pt", "3c", 0, 0.5, 0.5]], "relaxed_in": "r²SCAN", "starting_structure": "a measured one from the Crystallography Open Database", "before_relaxation": {"space_group": "Pm-3m", "cell": {"a": 4.052}, "sites": [["Er", "1a", 0, 0, 0], ["Pt", "3c", 0, 0.5, 0.5]]}}, "measured": ["Measured at an unlisted temperature: a = 4.052 Å (Erdmann and Keller, Journal of Solid State Chemistry 7, 40, 1973; COD 1524324). The relaxed volume is 1.0% larger."], "notes_on_the_results": {"notes": ["Relaxed ErPt₃: space group Pm-3m, 4 atoms in the primitive cell, 16.81 Å³ per atom, 18.58 g/cm³", "Neighbours: Er has 12 Pt at 2.88 Å [cuboctahedron]. Pt has 4 Er at 2.88 Å and 8 Pt at 2.88 Å [cuboctahedron].", "Formation energy: −1.154 eV per atom, from hcp Er (space group P6_3/mmc) and fcc Pt (space group Fm-3m).", "Magnetism: no moments. No lower state came from starting with parallel spins. Er's 4f moment is left out, since its 4f electrons are held in the core.", "Band gap (r²SCAN): none, so it is a metal. The density of states at the Fermi level, averaged over about 0.1 eV, is 0.72 per eV per atom.", "In VASP's r²SCAN it is a metal with spin–orbit coupling and without it. The coupling raises the density of states at the Fermi level by 0.02 per eV per atom, which would take the value in our DFT code's r²SCAN to 0.74.", "In VASP's r²SCAN the coupling raises the formation energy by 0.037 eV per atom, which would take the value in our DFT code's r²SCAN to −1.117."]}, "run_times": {"this_calculation": ["The learned potential PET-OMat, first guess at the structure, which DFT may not use (4 atoms): 12 s on 4 vCPUs (Intel Xeon).", "Our DFT code, r²SCAN single point, 4 runs (4 atoms): from 5 s (128 k-points, spin-polarised) to 7 s (500 k-points, spin-polarised, light settings) on 4 vCPUs (AMD EPYC), summing to 22 s.", "Our DFT code, r²SCAN relaxation, 2 runs (4 atoms): 8 s (9×9×9 k-mesh, 5 steps) and 14 s (3,456 k-points, 4 steps) on 4 vCPUs (AMD EPYC).", "Our DFT code, r²SCAN single point with band energies (4 atoms, 686 k-points, bands at 140 k-points): 7 s on 4 vCPUs (AMD EPYC)."]}}